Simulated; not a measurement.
{"formula": "La2IrGe3", "space_group": "Fmmm", "property": "relaxed structure and formation energy", "method": {"name": "r²SCAN", "program": "dft", "known_error": "On alloys and other crystals with few anions or none in our tests, it missed measured formation enthalpies by 0.05 eV per atom and volumes by 1.5% on average. Its competing phases and elements may have used any of our builds. Put on one zero, their energies agreed within 0.13 meV per atom in nine of ten, but about one magnetic run in fifty ended in another state."}, "notes": ["A learned potential took the relaxation's first steps, and DFT finished it. No distortion of lower symmetry was looked for, except any that an order of spins or orbitals brings, so the crystal may be unstable against one.", "The values with spin–orbit coupling rest on a further run, with no atom moved. All the others leave it out.", "The hull is built from a list of measured and predicted phases of these elements, in the same method. Most of those were relaxed by a learned potential and then loosely by DFT, which in a few left the potential's cell as it was.", "In our tests the cohesive energies of 22 transition metals missed by 0.4 eV per atom on average, and a compound carries its elements' errors in proportion.", "The states at the Fermi level are averaged over about 0.1 eV.", "A label such as La1 counts that element's sites, in the structure's order.", "The formation energy is relative to double hcp La, fcc Ir and diamond Ge."], "values": {"formation_energy_eV_per_atom": -0.935, "energy_above_hull_meV_per_atom": 0, "cohesive_energy_eV_per_atom": 5.37, "band_gap_eV": 0.0, "states_at_fermi_level_per_eV_per_atom": 0.32, "unenhanced_sommerfeld_coefficient_mJ_per_K2_per_mol_of_atoms": 0.75, "density_g_per_cm3": 8.27, "volume_Å3_per_atom": 23.03, "magnetic_order": "none", "formation_energy_with_spin_orbit_eV_per_atom": -0.932, "band_gap_with_spin_orbit_eV": 0.0, "states_at_fermi_level_with_spin_orbit_per_eV_per_atom": 0.33, "dimensions_of_bonding": 3, "is_polar": false, "nearest_neighbours_Å": {"Ir–Ge": 2.44, "La–Ir": 3.23, "La–Ge": 3.27}, "neighbours": {"La1": "8 Ge (4 at 3.27 and 4 at 3.28 Å) and 4 Ir at 3.31 Å", "La2": "2 Ir at 3.23 Å and 10 Ge (4 at 3.27, 4 at 3.35 and 2 at 3.36 Å)", "Ir": "3 Ge at 2.44 Å and 6 La (2 at 3.23 and 4 at 3.31 Å)", "Ge1": "1 Ir at 2.44 Å, 2 Ge at 2.49 Å and 6 La (4 at 3.28 and 2 at 3.36 Å)", "Ge2": "1 Ir at 2.44 Å, 2 Ge at 2.49 and 2.51 Å and 6 La (4 at 3.27 and 2 at 3.35 Å)"}, "lowest_mixture_of_other_formulas": [{"formula": "LaIrGe2", "space_group": "Cmcm", "share_of_atoms": 0.667, "formation_energy_eV_per_atom": -0.896, "structure_is_by_analogy": true}, {"formula": "LaGe", "space_group": "Cmcm", "share_of_atoms": 0.333, "formation_energy_eV_per_atom": -0.942, "structure_is_from": "the Materials Project"}], "energy_above_that_mixture_meV_per_atom": -23}, "structure": {"cell": {"a": 8.581, "b": 8.729, "c": 14.757}, "sites": [["La", "8f", 0.25, 0.25, 0.25], ["La", "8h", 0, 0.2442, 0], ["Ir", "8i", 0, 0, 0.1648], ["Ge", "8i", 0, 0, 0.3301], ["Ge", "16n", 0.2487, 0, 0.0849]], "relaxed_in": "r²SCAN", "before_relaxation": {"source": "a calculated one from the Alexandria database", "space_group": "Fmmm", "cell": {"a": 8.639, "b": 8.663, "c": 14.876}, "sites": [["La", "8f", 0.25, 0.25, 0.25], ["La", "8h", 0, 0.244, 0], ["Ir", "8i", 0, 0, 0.1651], ["Ge", "8i", 0, 0, 0.3304], ["Ge", "16n", 0.249, 0, 0.0847]]}}, "notes_on_the_results": {"notes": ["Another structure of this formula, one built by analogy with a form of La₂RhSi₃, in space group P6/mmm, lies 2 meV per atom below the crystal, which counts as a tie, and has nearly the same volume.", "The relaxed crystal is itself among the listed phases, one from Alexandria.", "No lower state came from starting with parallel spins."]}, "run_times": {"relaxation_and_ground_state": ["The learned potential PET-MAD, first guess at the structure, which DFT may not use (12 atoms): 12 s on 4 vCPUs (AMD EPYC).", "r²SCAN single point, 4 runs (12 atoms): from 13 s (32 k-points, spin-polarised) to 23 s (128 k-points, spin-polarised, light settings) on 4 vCPUs (AMD EPYC), summing to 68 s.", "r²SCAN single point (12 atoms, 360 k-points): 13 s on 16 vCPUs (AMD EPYC).", "r²SCAN relaxation (12 atoms, 147 k-points, 5 steps): 15 s on 16 vCPUs (AMD EPYC).", "r²SCAN single point with band energies (12 atoms, 192 k-points, bands at 160 k-points): 25 s on 16 vCPUs (AMD EPYC).", "r²SCAN single point with density of states (12 atoms, 75 k-points, 600-point k-mesh for the density of states): 11 s on 16 vCPUs (AMD EPYC).", "r²SCAN+SOC single point with density of states (12 atoms, 75 k-points, 600-point k-mesh for the density of states): 43 s on 16 vCPUs (AMD EPYC).", "Together these used 34 vCPU-minutes."]}}